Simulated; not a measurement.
{"material": "Mg", "structure_type": "space group Im-3m", "space_group": "Im-3m (229)", "method": "Plane-wave PAW DFT, on a perfect, fully ordered crystal. r²SCAN, PBEsol and RPBE each relaxed it at 0 K within its space group, and searched its primitive cell for a lower electronic or magnetic state. Each keeps its own lattice. The main method is r²SCAN, whose lattice and moments any further method takes, with no such search. Spin–orbit coupling is left out unless it's named. Each film or square line is a flawless single crystal at 295 K, with the bulk's bands, and with walls that are assumed to scatter every electron diffusely. Grain boundaries, liners, surface states and confinement are left out, so the narrowest widths only show that model's limit. It's solved in the relaxation-time approximation, in which each state takes the transport time of the nearest patch of the Fermi surface in the bulk's full Boltzmann solution for scattering by phonons. A mean is over 192 evenly spread orientations, as for long grains in series.", "lab_check": "This model passed its lab check on elemental metals' films. With diffuse faces the main method differed from 16 measured rises in resistivity of thin single-crystal films, of 6 elemental metals and nearly all from one laboratory, by 39% on average (12 too low), where our limit for passing is 50%, and gave about half of the one magnet's. It differed from 12 less certain values by a factor of 1.5 on average. An earlier study of this model missed a stricter limit on more films. Lines are unchecked. No compound has a firm check.", "conventional_cell_by_method": {"r²SCAN": {"a_A": 3.5573}, "PBEsol": {"a_A": 3.5559}, "RPBE": {"a_A": 3.617}}, "primitive_cell_in_r²SCAN": {"vectors_A": [[-1.7787, 1.7787, 1.7787], [1.7787, -1.7787, 1.7787], [1.7787, 1.7787, -1.7787]], "fractional_sites": [["Mg", 0.0, 0.0, 0.0]]}, "doubts": ["Some of these results are doubtful; see the notes after them."], "largest_difference_from_a_fuller_solution_on_the_Cartesian_axes_at_5_to_20_nm_percent": {"r²SCAN": 1.2}, "widths_nm": [2, 3, 4, 5, 7, 10, 15, 20, 30, 50], "mean_resistivity_uohm_cm": {"r²SCAN": {"bulk": 6.09, "film": [24.8, 19.3, 16.4, 14.5, 12.3, 10.5, 9.06, 8.3, 7.53, 6.92], "line": [50.3, 35.8, 28.5, 24.1, 19.0, 15.1, 12.0, 10.5, 8.94, 7.74]}}, "least_and_most_of_the_orientations_tried_in_r²SCAN_uohm_cm": {"film": {"5 nm": [13.5, 15.5], "10 nm": [10.1, 10.9], "20 nm": [8.08, 8.44]}, "line": {"5 nm": [21.6, 25.0], "10 nm": [14.4, 15.4], "20 nm": [10.2, 10.6]}}, "by_top_face_in_r²SCAN_uohm_cm": {"(001), with the current along [100]": {"film": {"5 nm": 13.5, "10 nm": 10.3, "20 nm": 8.32}, "line": {"5 nm": 21.6, "10 nm": 14.4, "20 nm": 10.4}}, "(001), with the current at right angles to [100]": {"film": {"5 nm": 13.5, "10 nm": 10.3, "20 nm": 8.32}, "line": {"5 nm": 21.6, "10 nm": 14.4, "20 nm": 10.4}}, "(110), with the current along [1-11]": {"film": {"5 nm": 13.5, "10 nm": 10.1, "20 nm": 8.11}, "line": {"5 nm": 22.8, "10 nm": 14.5, "20 nm": 10.2}}, "(110), with the current at right angles to [1-11]": {"film": {"5 nm": 13.6, "10 nm": 10.2, "20 nm": 8.21}, "line": {"5 nm": 24.8, "10 nm": 15.3, "20 nm": 10.5}}, "(111), with the current along [10-1]": {"film": {"5 nm": 14.2, "10 nm": 10.4, "20 nm": 8.22}, "line": {"5 nm": 23.1, "10 nm": 14.7, "20 nm": 10.4}}, "(111), with the current at right angles to [10-1]": {"film": {"5 nm": 14.2, "10 nm": 10.4, "20 nm": 8.22}, "line": {"5 nm": 24.8, "10 nm": 15.3, "20 nm": 10.5}}}, "no_result": {"PBEsol": "Its harmonic phonons have imaginary modes, of up to 3.9i meV, beside which the resistivity has no converged value. With any such modes left out, the bulk's mean came to 6.21 µΩ cm at 295 K, which may be far off.", "RPBE": "Its harmonic phonons have imaginary modes, of up to 4.3i meV, beside which the resistivity has no converged value. With any such modes left out, the bulk's mean came to 6.39 µΩ cm at 295 K, which may be far off."}, "mean_resistivity_of_a_10_nm_line": {"over_copper's_in_the_same_functional": {"r²SCAN": 1.86}}, "mean_resistivity_of_a_5_nm_line": {"over_copper's_in_the_same_functional": {"r²SCAN": 1.66}}, "notes_on_the_results": {"doubts": ["In r²SCAN, PBEsol and RPBE the program warned that its phonons hadn't converged with their meshes.", "Its lattice has imaginary harmonic phonons at 295 K in PBEsol and RPBE, of up to 4.3i meV. Whether the real crystal keeps this structure wasn't calculated."]}, "run_times": ["r²SCAN relaxation of the crystal, with a search for lower electronic states, in the DFT code (1 atoms): 12 s on 32 vCPUs (Intel Xeon).", "PBEsol relaxation of the crystal, with a search for lower electronic states, in the DFT code (1 atoms): 12 s on 32 vCPUs (Intel Xeon).", "RPBE relaxation of the crystal, with a search for lower electronic states, in the DFT code (1 atoms): 11 s on 32 vCPUs (Intel Xeon).", "r²SCAN phonons and phonon-limited resistivity, in the DFT code (1 atoms): 307 s on 32 vCPUs (Intel Xeon).", "PBEsol phonons and phonon-limited resistivity, in the DFT code (1 atoms): 60 s on 32 vCPUs (Intel Xeon).", "RPBE phonons and phonon-limited resistivity, in the DFT code (1 atoms): 73 s on 32 vCPUs (Intel Xeon)."]}